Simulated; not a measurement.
{"formula": "OsSe2", "space_group": "Pa-3", "property": "phonon-limited electrical resistivity", "method": {"name": "An attempt at harmonic phonons and their coupling to the electrons by linear response in r²SCAN, without spin–orbit coupling, and then at the Boltzmann equation, whose result our own script scales to the converged plasma energy", "program": "dft", "known_error": "In our tests it gave 0.35 to 1.6 times the measured resistivities of 37 compounds, and typically 0.85 times. Those runs had passed the checks that this one failed."}, "notes": ["The DFT code relaxed the crystal again in r²SCAN, where its volume is the same. Linear response gave its harmonic phonons and their coupling to the electrons, on a mesh that stands for a supercell 12 Å wide. The electrons' smearing of 0.4 eV, with which the phonons were calculated, can hide a weak charge-density wave. For the sums over the Fermi surface, the phonons and their coupling were interpolated onto a much denser mesh.", "Spin–orbit coupling is left out, which may matter with Os."], "caution": "Some of these results are doubtful; see the notes after them.", "values": {"resistivity_300K_microohm_cm": null}, "structure": {"cell": {"a": 5.976}, "sites": [["Os", "4a", 0, 0, 0], ["Se", "8c", 0.3784, 0.3784, 0.3784]], "relaxed_in": "r²SCAN", "starting_structure": "a measured one from the Crystallography Open Database"}, "ground_state": {"method": "r²SCAN", "program": "dft", "energy_above_hull_meV_per_atom": 0, "magnetic_order": "none"}, "notes_on_the_results": {"notes": ["No value is given. It is a semimetal or a poor metal, with a plasma energy of 0.2 eV in r²SCAN, whose few carriers depend too much on the functional and the mesh.", "Its Fermi surface has features that are too fine for the mesh. The run's numbers follow all the same. They may be far off.", "By the Boltzmann equation, phonons give a perfect crystal 215 μΩ cm at 300 K.", "Carriers, in r²SCAN: a plasma energy of 0.19 eV, 0.01 states per eV per atom at the Fermi level, and a root mean square speed of 0.14 × 10⁶ m/s.", "Scattering: λ = 0.02, and λ_tr = 0.04 with each collision counted by how much it turns the current. Half of λ_tr comes from phonons under 26.9 meV. The lifetime, by Drude's formula, is 638 fs.", "In μΩ cm, the resistivity is 1207 λ_tr over the square of the plasma energy in eV, times 0.93 for how fully 300 K excites the phonons, and times 0.16 for the rest: the current favours the states that scatter least, and the bands change within kT of the Fermi level. With only the temperature and the phonons' excitation changed, as in Ziman's formula, it rises by 0.382% per K at 300 K, and falls to 24.1 μΩ cm at 77 K, where that formula errs high. Half of the resistivity at 77 K comes from phonons under 18.3 meV.", "The mean free path, weighted by the current, is 119 nm. A square wire 8 nm wide along an edge of the cubic cell would have 2017 μΩ cm, if its walls scatter every electron diffusely. That isn't converged, so it isn't among the values.", "By Drude's formula, the resistivity is scaled from the plasma energy on the Fermi surface's mesh to the converged one. The mean free path isn't scaled, and its change with the mesh isn't given. With an eighth of the points on the mesh for the Fermi surface, the resistivity comes out 92% lower, and the wire's differs by 42%. The density of states on the mesh for the Fermi surface is 333% above the converged one, so λ is probably about as much too high. The figure that is given for the states at the Fermi level is the converged one, and not the mesh's. The phonons' own mesh wasn't refined. The usual correction of the interpolated phonons, from a finer mesh of k-points, couldn't be had, so they are interpolated plainly, which can put λ a fifth or more off.", "The remaining notes are on the crystal's structure and ground state.", "The ground state's bands, in r²SCAN, touch or overlap only slightly, and that functional can close a real gap.", "Spin–orbit coupling takes the ground state's density of states at the Fermi level from 0.02 to 0.20 per eV per atom."]}, "run_times": {"this_property": ["r²SCAN single point, 2 runs (12 atoms): 8 s (54 k-points) and 21 s (432 k-points) on 4 vCPUs (Intel Xeon).", "r²SCAN relaxation (12 atoms, 250 k-points, 2 steps): 7 s on 16 vCPUs (Intel Xeon).", "r²SCAN DFPT electron–phonon coupling with its ground state, Boltzmann resistivity and Eliashberg equations (12 atoms, 6×6×6 k-mesh, 2×2×2 q-mesh, 14×14×14 fine k- and q-mesh): 31 min on 60 vCPUs (Intel Xeon).", "Together these used 31 vCPU-hours."]}}